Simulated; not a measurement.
{"formula": "CaMgF4", "space_group": "Cmc2_1", "property": "refractive index and optical absorption", "method": {"name": "r²SCAN by independent particles, moved to HSE06's gap, without excitons, local fields, phonons or spin–orbit coupling", "program": "dft", "known_error": "In our tests on 54 crystals with direct gaps over 1.2 eV, it missed the refractive index measured below the gap by 3% on average, while Abbe numbers were about a quarter too high, and absorption near the edge was often only half the measured."}, "notes": ["The onsets rest on HSE06's gap, which is too narrow in such halides, and leave out excitons, which lower a real edge and so take back part of that error. In our tests on five, that gap lay from 1.5 eV under the measured edge of absorption to 0.3 above it.", "The remaining notes are on the crystal's structure and ground state.", "The gap of a halide in r²SCAN is typically 25 to 35% too narrow, by our tests."], "caution": "The crystal's structure or ground state is in some doubt; see the notes after the results.", "structure": {"cell": {"a": 3.823, "b": 14.432, "c": 5.364}, "sites": [["Ca", "4a", 0, 0.1698, 0], ["Mg", "4a", 0, 0.4156, 0.0614], ["F", "4a", 0, 0.0952, 0.594], ["F", "4a", 0, 0.2946, 0.2629], ["F", "4a", 0, 0.3354, 0.7653], ["F", "4a", 0, 0.4637, 0.4089]], "relaxed_in": "r²SCAN", "starting_structure": "a calculated one from the Alexandria database"}, "values": {"refractive_index_at_long_wavelengths": 1.42, "electronic_permittivity": 2.02, "refractive_index_at_589_nm": 1.43, "refractive_index_at_589_nm_by_polarisation": {"along a": 1.43, "along b": 1.42, "along c": 1.43}, "birefringence_at_long_wavelengths": 0.019, "birefringence_at_589_nm": 0.019, "abbe_number": 110, "onset_of_direct_absorption_at_1_per_μm_eV": 9.15, "onset_above_band_gap_eV": 0.08, "onset_of_direct_absorption_at_10_per_μm_eV": 9.75, "direct_absorption_at_589_nm_per_μm": 0, "efficiency_of_an_ideal_solar_cell_0.5_μm_thick_by_direct_absorption_percent": 0.0}, "ground_state": {"method": "r²SCAN", "program": "dft", "energy_above_hull_meV_per_atom": 63, "magnetic_order": "none"}, "notes_on_the_results": {"notes": ["Every transition is moved up by 1.40 eV, which makes the least direct gap 9.10 eV, as in HSE06. The band gap in HSE06 is 9.07 eV, and without phonons nothing is absorbed between the two.", "The transition across r²SCAN's least direct gap, at Γ, is allowed: its Kane energy 2|p|²/m is 1.70 eV, as a mean over polarisations (0.00 along a, 5.1 along b and 0.00 along c). Another strong transition lies only 0.10 eV higher, and isn't counted.", "Some polarisation reaches 1 per μm at 9.10 eV, and at 9.43 eV all of them do, a spread of 0.33 eV. By axis, it is first reached at 9.43 eV along a, 9.10 eV along b and 9.20 eV along c.", "Up to 16 eV, the mean ε₂, smoothed by 0.1 eV, has a peak of 2.6 at 12.5 eV.", "The remaining notes are on the crystal's structure and ground state.", "The crystal's relaxation began in space group Cm with 12 atoms in the primitive cell, and ended within 0.03 Å of the higher symmetry of space group Cmc2_1.", "Another structure of this formula, one from Alexandria in space group C2/c, lies 26 meV per atom below the crystal."]}, "run_times": {"this_property": ["HSE06 single point with band energies (12 atoms, 36 k-points, bands at 4 k-points): 12 s on 16 vCPUs (AMD EPYC).", "r²SCAN single point with independent-particle optics (12 atoms, 120 k-points, 99 bands, k·p interpolation between the k-points): 52 s on 4 vCPUs (AMD EPYC).", "r²SCAN single point with independent-particle optics (12 atoms, 120 k-points, 1 k-point for the optics, 38 empty bands): 24 s on 4 vCPUs (AMD EPYC).", "Together these used 8.3 vCPU-minutes."]}}